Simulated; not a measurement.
{"formula": "HgSO4", "space_group": "Pmn2_1", "property": "an error bar on a formation energy", "method": {"name": "BEEF-vdW's ensemble, starting from the crystal as relaxed in r²SCAN", "program": "VASP 6.6.1", "settings": {"compare": "elements"}, "run_in": "BEEF-vdW", "as_run": ["Energies in BEEF-vdW, by VASP. Each spread is one standard deviation over its ensemble of functionals, with the structures and densities held.", "The crystal was relaxed again in BEEF-vdW, and its volume grew by 8.6%."], "by_quantity": ["formation energy: BEEF-vdW, with its ensemble's spread"], "in_general": "The crystal, its elements and competing phases are relaxed in BEEF-vdW, which has an ensemble of variants (Wellendorff et al., 2012). All variants are GGAs with the same dispersion, so their spread misses shared errors. Of our 124 nonmagnetic compounds, 65% had a measured enthalpy within one spread. BEEF-vdW's formation enthalpies averaged 0.18 eV per atom too shallow for insulators, 0.12 for carbides, nitrides and borides, and about right for intermetallics. VASP gives the energies, their parts, forces and stresses, and ASE makes the ensemble's members from the parts. Our own scripts step the structures to their minima, take differences between phases, and work out the members' spread and shares."}, "notes": ["Energies in BEEF-vdW, by VASP. Each spread is one standard deviation over its ensemble of functionals, with the structures and densities held.", "It wasn't set against any competing phase."], "caution": "Some of these results are doubtful; see the notes after them.", "structure": {"cell": {"a": 6.627, "b": 4.797, "c": 4.849}, "sites": [["Hg", "2a", 0, 0.1758, 0], ["S", "2a", 0, 0.6768, 0.4889], ["O", "2a", 0, 0.3734, 0.4345], ["O", "2a", 0, 0.7145, 0.7909], ["O", "4b", 0.1775, 0.8139, 0.3566]], "relaxed_in": "r²SCAN", "starting_structure": "a measured one from the Crystallography Open Database"}, "values": {"formation_energy_in_BEEF-vdW_in_eV_per_atom": "-0.945 (relaxed again to a volume 9% larger than its ground state's)", "spread_of_the_formation_energy_over_BEEF-vdW's_ensemble_in_eV_per_atom": "0.126 (relaxed again to a volume 9% larger than its ground state's)"}, "notes_on_the_results": {"notes": ["The crystal was relaxed again in BEEF-vdW, and its volume grew by 8.6%.", "Formation energy: −0.945 eV per atom, with a spread of 0.126, from fcc Hg (space group Fm-3m, not its usual form; BEEF-vdW hardly binds mercury, so this is a much expanded insulator, and not the metal), orthorhombic S₈ (space group Fddd) and O₂ molecules.", "In BEEF-vdW the crystal relaxed again to a volume 9% larger than its ground state's. So a difference from a value for the ground state's structure may be partly the structure's."], "on_the_method": {"uncertainty_of_the_calculation": {"formation energy": "0.13 eV per atom"}}}, "run_times": {"this_calculation": ["VASP, BEEF-vdW single point (12 atoms, 36 k-points, light settings): 34 s on 16 vCPUs (AMD EPYC).", "The learned potential PET-OMat, finite-difference Hessian to precondition DFT's relaxation, 2 runs (12 atoms): 9 to 12 s each on 4 vCPUs (AMD EPYC).", "VASP, BEEF-vdW relaxation, 2 runs (12 atoms): 3.2 min (120 k-points, 3 steps) and 5.7 min (36 k-points, 7 steps) on 16 vCPUs (AMD EPYC).", "VASP, BEEF-vdW single point with its error ensemble, 3 runs: from 13 s (1 atom, 7×7×7 k-mesh) to 4.4 min (2 atoms, 1 k-point, spin-polarised) on 16 vCPUs, summing to 6.1 min.", "VASP, BEEF-vdW single point with its error ensemble (32 atoms, 32 k-points): 2.8 min on 32 vCPUs (AMD EPYC).", "Together these used 5.6 vCPU-hours."]}}